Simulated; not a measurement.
{"formula": "Ti2CrAg", "space_group": "P4/mmm", "property": "electric field gradients and quadrupole couplings", "method": {"name": "r²SCAN", "program": "dft", "known_error": "In our tests on 74 crystals, none a known magnet or with a U, 83 quadrupole couplings lay typically 10% from the measured ones, but small ones can be far off, and in four salts with nearly degenerate d orbitals Fe's Mössbauer splittings were mostly 1.6 to 3 times too large."}, "notes": ["The gradients are for atoms at rest. Vzz is the tensor's principal value of largest size. A coupling is the size of eQVzz/h, for the isotope's tabulated quadrupole moment Q (Stone, IAEA, INDC(NDS)-0833, 2021).", "The gradients are those of the magnetic state, whose order, uneven filling of the orbitals or slight distortion can give a site a gradient or an asymmetry that the structure's symmetry forbids. Where it makes a site's atoms differ, the largest is given. An NQR line leaves out the hyperfine field of that order, which would split it.", "The remaining notes are on the crystal's structure and ground state.", "r²SCAN puts the magnetic metals Cr, Fe and Co too low in energy beside many of their compounds, so one that has been made can seem unstable, most of all where that element is among its competing phases.", "r²SCAN can give a metal moments that are too large, or that the real one lacks, and can choose the wrong order."], "caution": "Some of these results are doubtful; see the notes after them.", "structure": {"cell": {"a": 2.949, "c": 7.401}, "sites": [["Ti", "2g", 0, 0, 0.2239], ["Cr", "1c", 0.5, 0.5, 0], ["Ag", "1d", 0.5, 0.5, 0.5]], "relaxed_in": "r²SCAN", "starting_structure": "a calculated one from the Alexandria database"}, "values": {"sites": {"Ti": {"Vzz_1e21_V_per_m2": 0.56, "asymmetry": 0.0, "Vzz_axis": "along c", "isotope": "49Ti", "quadrupole_coupling_size_MHz": 3.36, "highest_NQR_line_MHz": 0.72}, "Cr": {"Vzz_1e21_V_per_m2": 2.06, "asymmetry": 0.0, "isotope": "53Cr", "quadrupole_coupling_size_MHz": 7.48, "highest_NQR_line_MHz": 3.74}, "Ag": {"Vzz_1e21_V_per_m2": -3.35, "asymmetry": 0.0}}}, "ground_state": {"method": "r²SCAN", "program": "dft", "energy_above_hull_meV_per_atom": 76, "magnetic_order": "ferrimagnetic"}, "notes_on_the_results": {"notes": ["At Cr and Ag, a coarser mesh of k-points may change the gradient by up to a quarter, or by 0.04 × 10²¹ V/m² where it is small."]}, "run_times": {"this_property": ["r²SCAN single point with electric field gradients, 2 runs (4 atoms, spin-polarised): 36 s (6,174 k-points) and 65 s (15,680 k-points) on 16 vCPUs (AMD EPYC)."]}}